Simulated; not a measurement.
{"material": "amorphous SiO₂/largely crystalline HfO₂ with an oxide layer of 75% Gd and 25% Ba", "family": "dipole layers between amorphous silica and largely crystalline hafnia", "design": {"dopant": "Ba", "codopant": "Gd", "share": 75}, "added_cations_1e14_per_cm2": {"Ba": 1.81, "Gd": 5.44}, "method": "Learned potentials made this structure. NEP89 quenched the two films, and PET-MAD relaxed them, and then, with every mass set to 25 u, melted the middle of the stack at 5000 K, held it at 3200 K for 4.5 ps, cooled it to 1400 K in 9 ps and then to 100 K, and relaxed it. r²SCAN in VASP at 420 eV (PAW, Γ point, dipole correction) then relaxed it for up to 12 steps, towards 0.12 eV/Å. Atoms tagged 0 stayed where the potentials put them, and those tagged 2 moved as one body. A threshold shift is the vacuum step of a blank, which is the same stack with a layer of HfO₂, less this stack's. The learned potential is poor for open 4f shells, so it melted Y in place of Gd, and only the DFT relaxation tells the two apart. There Gd is trivalent, with its 4f electrons held in the core, so their levels are left out of the gap. Our DFT code has no PAW file of Eu, Gd or Yb with 4f in the core, so VASP calculated these cells. The undoped ones are our DFT code's.", "check_against_measurements": "This method missed its check: for six elements, differences between mean shifts were 0.32 V off, where 0.25 was allowed and predicting no change gives 0.44. That supports a large change's direction, and not its size. The other quantities are unchecked. No measured shift was compared for Ba. Measured with Gd alone, in other stacks: about −0.35 V from a cap of unknown dose, though +0.11 V without the gate's silicon overlayer (Caraveo-Frescas et al., Applied Physics Letters, 2012).", "limits": "There is no silicon channel, gate metal or fixed charge, and the layer was put at the interface by hand. The potentials have no explicit long-range electrostatics. PET-MAD's energies favour large dipoles more than r²SCAN's do, so it probably exaggerates differences between layers. The slab's free faces can set its gap. The melt's height is fixed by an assumed volume for each oxide, which the added thickness mostly repeats.", "note": "This is one small glass. Its step scatters from glass to glass by 0.6 to 1.2 V, depending on the layer, so only the mean of many is a prediction. A state's shares are of its weight inside VASP's PAW spheres, and another division would give other shares.", "zero_of_the_shifts": "The blank only adds HfO₂ to HfO₂, which should shift nothing, yet its vacuum step lies 0.26 ± 0.05 V from that of the stack with no layer, for an unknown cause. So the zero of these shifts is unsure by about that much, and those from the blank were mostly more negative than the measured ones.", "threshold_shift_of_all_cells_V": {"mean": -0.857, "standard_error": 0.074, "cells": 128, "mean_from_the_stack_with_no_layer": -0.592}, "r2SCAN": {"vacuum_step_hafnia_less_silica_eV": -0.935, "slab_gap_eV": 4.078, "highest_filled_state_shares": {"O": 0.93, "Si": 0.0, "Hf": 0.04, "Gd": 0.02, "Ba": 0.0}, "lowest_empty_state_shares": {"O": 0.16, "Si": 0.0, "Hf": 0.78, "Gd": 0.06, "Ba": 0.0}, "threshold_shift_V": -0.488, "largest_force_left_eV_per_angstrom": 0.494, "dopants": {"Ba": {"effective_coordination_number": 5.83, "oxygen_bond_angstrom": 2.813, "share_of_its_oxygens_on_Si": 0.71, "share_of_its_oxygens_on_Hf": 0.36}, "Gd": {"effective_coordination_number": 5.42, "oxygen_bond_angstrom": 2.286, "share_of_its_oxygens_on_Si": 0.41, "share_of_its_oxygens_on_Hf": 0.69}}, "Si_O_Si_bridges": 41, "oxygens_on_one_Si": 14, "O_O_bonds": 0}, "structure_from_the_learned_potentials": {"cell_angstrom": [10.5, 10.5, 29.0], "elements": "O O Si O O O O O O Si Si O Si Si Si O O O Si O O O Si O O O Si Si O O Si O O O Si O Si O O Si O O O O O Si O Si O Si Si O O Si Si Si O O O O O Si O O O O Si Si O O O O Hf Hf O Hf O O Hf O Hf O O Hf Hf O Hf O Hf O O O O O O Hf O O O O O Hf O Hf O O Hf Hf O O Hf O O O O O O O O O Hf O O O O Hf O O Hf Hf Hf O O Hf O Hf Hf O O O O O Hf O O Gd O Gd Ba O Gd Ba O Gd O O Gd O O O O O Gd", "tags": "1000010001111101010001000001111010010001110111011001110010010001001010101112121211112221212222111111221111212121222121221211221211112222222211221111111111111111111", "positions_angstrom": [[5.147, 4.206, 9.995], [2.27, 1.735, 8.234], [4.449, 5.534, 6.036], [8.019, 7.15, 5.043], [8.524, 3.012, 6.268], [0.203, 4.596, 10.43], [5.318, 6.712, 5.295], [0.569, 9.319, 8.484], [6.514, 10.289, 7.534], [2.849, 0.775, 9.407], [1.684, 7.024, 12.134], [6.132, 8.818, 9.843], [1.572, 0.65, 16.316], [1.647, 10.016, 11.992], [6.81, 8.898, 8.351], [9.001, 1.06, 13.241], [5.598, 1.404, 5.671], [8.36, 8.99, 8.934], [6.651, 0.181, 5.936], [6.735, 7.722, 7.241], [9.37, 0.597, 7.687], [2.334, 8.52, 12.142], [8.494, 4.187, 7.38], [1.124, 5.967, 8.159], [9.398, 8.479, 6.734], [2.342, 7.92, 7.012], [1.857, 1.486, 6.646], [9.318, 3.775, 10.092], [7.676, 0.219, 11.046], [2.27, 6.02, 13.275], [8.229, 1.515, 11.88], [7.057, 4.287, 8.081], [3.892, 3.564, 12.079], [2.818, 5.676, 5.942], [5.484, 4.293, 8.426], [10.114, 6.119, 20.336], [4.62, 2.615, 6.168], [8.17, 0.663, 5.499], [8.886, 5.684, 6.964], [6.963, 9.274, 11.216], [0.063, 7.152, 12.366], [6.205, 5.62, 13.712], [1.88, 10.378, 6.414], [6.023, 9.188, 12.528], [9.331, 2.338, 10.93], [1.456, 5.283, 9.642], [4.791, 5.529, 7.631], [2.066, 5.801, 14.926], [9.109, 8.766, 13.93], [1.972, 9.331, 7.647], [1.638, 6.504, 6.692], [8.034, 4.559, 10.648], [2.197, 0.43, 13.171], [3.764, 3.354, 10.516], [9.27, 1.555, 6.364], [6.573, 7.714, 5.621], [1.976, 6.447, 10.645], [0.367, 1.914, 6.087], [4.869, 4.063, 5.436], [8.2, 8.196, 11.643], [4.868, 2.918, 7.77], [9.285, 6.987, 6.082], [3.149, 9.836, 8.639], [3.93, 1.777, 10.104], [9.59, 3.572, 8.408], [6.321, 9.27, 5.149], [9.636, 8.486, 12.419], [9.541, 9.507, 7.99], [1.871, 0.343, 10.607], [3.066, 2.214, 5.849], [2.598, 4.111, 9.654], [0.346, 6.641, 5.691], [5.22, 2.592, 19.91], [8.3, 4.877, 19.801], [10.178, 0.906, 20.213], [3.13, 0.902, 22.419], [6.798, 8.822, 19.406], [8.38, 9.994, 21.941], [5.054, 9.902, 19.474], [6.628, 7.589, 23.954], [8.773, 0.133, 14.979], [7.26, 9.308, 15.586], [2.872, 5.94, 20.293], [7.094, 2.425, 17.281], [10.129, 6.15, 22.431], [3.126, 4.776, 23.904], [8.383, 3.485, 23.527], [8.976, 3.41, 17.314], [4.881, 8.737, 23.525], [1.62, 3.293, 18.488], [1.381, 7.266, 22.138], [4.878, 2.02, 22.134], [4.88, 7.268, 22.136], [3.128, 10.026, 23.887], [1.416, 8.351, 18.341], [8.42, 10.045, 19.68], [0.103, 0.594, 15.59], [1.12, 0.775, 17.908], [0.755, 4.829, 15.083], [10.007, 8.87, 20.146], [10.128, 7.588, 23.953], [3.13, 6.149, 22.431], [5.823, 3.843, 16.47], [1.218, 4.846, 19.69], [2.614, 9.946, 16.146], [6.603, 5.981, 20.341], [6.629, 6.152, 22.428], [4.753, 6.241, 19.594], [10.134, 2.335, 23.947], [5.177, 1.775, 18.106], [8.38, 8.74, 23.526], [8.772, 8.805, 17.849], [8.385, 4.744, 21.948], [1.384, 2.02, 22.129], [1.375, 9.991, 21.94], [8.499, 6.155, 18.282], [6.632, 10.032, 23.897], [9.967, 3.637, 19.91], [4.885, 9.992, 21.941], [10.134, 4.778, 23.905], [10.136, 7.514, 18.721], [3.13, 2.332, 23.954], [6.494, 0.817, 20.314], [3.986, 8.226, 19.528], [4.875, 4.742, 21.948], [4.879, 3.485, 23.529], [4.328, 4.189, 19.108], [6.63, 4.778, 23.899], [5.524, 5.682, 15.614], [6.854, 8.198, 17.233], [10.219, 2.162, 18.583], [7.482, 6.53, 15.916], [8.378, 7.269, 22.136], [10.132, 0.9, 22.421], [6.63, 2.338, 23.95], [1.38, 8.735, 23.525], [6.63, 0.903, 22.422], [3.132, 7.586, 23.957], [10.129, 10.03, 23.896], [8.381, 2.019, 22.134], [5.199, 9.472, 17.502], [6.991, 3.372, 19.364], [1.382, 3.484, 23.527], [1.38, 4.74, 21.946], [0.034, 9.709, 11.885], [6.29, 4.285, 11.975], [3.446, 5.016, 15.534], [3.519, 3.32, 17.15], [1.354, 2.802, 13.328], [6.96, 2.38, 12.328], [3.277, 8.113, 17.058], [4.523, 10.407, 14.428], [5.097, 7.677, 15.311], [9.545, 5.292, 16.462], [3.515, 0.792, 20.167], [5.218, 6.581, 17.674], [7.012, 7.774, 13.961], [0.609, 5.769, 17.984], [2.391, 1.992, 15.832], [1.919, 7.179, 15.673], [7.433, 1.466, 15.634], [8.433, 1.059, 18.286], [1.49, 9.987, 19.723]]}, "structure_after_r2SCAN": {"cell_angstrom": [10.5, 10.5, 29.0], "elements": "O O Si O O O O O O Si Si O Si Si Si O O O Si O O O Si O O O Si Si O O Si O O O Si O Si O O Si O O O O O Si O Si O Si Si O O Si Si Si O O O O O Si O O O O Si Si O O O O Hf Hf O Hf O O Hf O Hf O O Hf Hf O Hf O Hf O O O O O O Hf O O O O O Hf O Hf O O Hf Hf O O Hf O O O O O O O O O Hf O O O O Hf O O Hf Hf Hf O O Hf O Hf Hf O O O O O Hf O O Gd O Gd Ba O Gd Ba O Gd O O Gd O O O O O Gd", "tags": "1000010001111101010001000001111010010001110111011001110010010001001010101112121211112221212222111111221111212121222121221211221211112222222211221111111111111111111", "positions_angstrom": [[5.131, 4.218, 9.982], [2.27, 1.735, 8.234], [4.449, 5.534, 6.036], [8.019, 7.15, 5.043], [8.524, 3.012, 6.268], [0.221, 4.644, 10.435], [5.318, 6.712, 5.295], [0.569, 9.319, 8.484], [6.514, 10.289, 7.534], [2.847, 0.788, 9.405], [1.618, 7.247, 11.996], [6.089, 8.878, 9.804], [1.474, 1.15, 16.025], [1.624, 10.222, 11.986], [6.81, 8.898, 8.351], [8.672, 0.96, 13.133], [5.598, 1.404, 5.671], [8.358, 8.984, 8.931], [6.651, 0.181, 5.936], [6.735, 7.722, 7.241], [9.37, 0.597, 7.687], [2.289, 8.721, 12.01], [8.494, 4.187, 7.38], [1.124, 5.967, 8.159], [9.398, 8.479, 6.734], [2.342, 7.92, 7.012], [1.857, 1.486, 6.646], [9.324, 3.856, 10.084], [7.547, 0.511, 10.739], [2.234, 6.25, 13.119], [8.1, 1.646, 11.79], [7.057, 4.287, 8.081], [3.853, 3.631, 12.08], [2.818, 5.676, 5.942], [5.484, 4.293, 8.426], [9.99, 6.81, 20.008], [4.62, 2.615, 6.168], [8.17, 0.663, 5.499], [8.886, 5.684, 6.964], [6.879, 9.579, 11.092], [-0.007, 7.391, 12.233], [6.113, 5.991, 13.542], [1.88, 10.378, 6.414], [5.872, 9.644, 12.338], [9.316, 2.464, 10.991], [1.467, 5.335, 9.641], [4.791, 5.529, 7.631], [1.915, 6.18, 14.749], [9.093, 8.854, 14.013], [1.972, 9.331, 7.647], [1.638, 6.504, 6.692], [8.055, 4.684, 10.605], [2.225, 0.688, 13.084], [3.758, 3.371, 10.522], [9.27, 1.555, 6.364], [6.573, 7.714, 5.621], [1.936, 6.582, 10.551], [0.367, 1.914, 6.087], [4.869, 4.063, 5.436], [8.128, 8.584, 11.674], [4.868, 2.918, 7.77], [9.285, 6.987, 6.082], [3.149, 9.836, 8.639], [3.93, 1.792, 10.113], [9.59, 3.572, 8.408], [6.321, 9.27, 5.149], [9.593, 8.734, 12.476], [9.541, 9.507, 7.99], [1.779, 0.454, 10.541], [3.066, 2.214, 5.849], [2.6, 4.156, 9.672], [0.346, 6.641, 5.691], [5.144, 3.168, 19.606], [8.173, 5.556, 19.478], [10.106, 1.582, 19.916], [3.034, 1.585, 22.083], [6.783, 9.482, 19.088], [8.284, 10.677, 21.604], [4.998, 10.51, 19.105], [6.532, 8.272, 23.618], [8.657, 0.344, 14.988], [6.998, 9.701, 15.312], [2.745, 6.58, 19.946], [7.036, 2.998, 16.995], [10.033, 6.833, 22.094], [3.03, 5.459, 23.568], [8.287, 4.168, 23.191], [8.853, 4.061, 17.016], [4.785, 9.42, 23.188], [1.501, 3.943, 18.244], [1.285, 7.949, 21.802], [4.782, 2.704, 21.798], [4.784, 7.951, 21.8], [3.032, 10.709, 23.551], [1.299, 8.934, 18.02], [8.329, 10.761, 19.415], [0.04, 0.962, 15.282], [1.002, 1.434, 17.596], [0.646, 5.16, 14.872], [9.884, 9.552, 19.775], [10.032, 8.271, 23.617], [3.034, 6.832, 22.094], [5.709, 4.284, 16.152], [1.073, 5.526, 19.385], [2.579, 10.49, 15.996], [6.506, 6.644, 20.027], [6.533, 6.835, 22.091], [4.636, 6.818, 19.321], [10.038, 3.019, 23.611], [5.145, 2.28, 17.836], [8.284, 9.423, 23.189], [8.725, 9.504, 17.341], [8.289, 5.427, 21.611], [1.288, 2.703, 21.792], [1.279, 10.675, 21.604], [8.309, 6.919, 17.994], [6.536, 10.715, 23.56], [9.835, 4.327, 19.594], [4.789, 10.676, 21.605], [10.038, 5.461, 23.569], [10.002, 8.197, 18.369], [3.034, 3.015, 23.618], [6.444, 1.444, 20.007], [3.93, 8.849, 19.232], [4.779, 5.425, 21.612], [4.783, 4.168, 23.193], [4.252, 4.758, 18.838], [6.534, 5.462, 23.562], [5.356, 6.158, 15.432], [6.802, 8.668, 17.046], [10.13, 2.839, 18.307], [7.263, 7.013, 15.709], [8.282, 7.952, 21.8], [10.036, 1.584, 22.084], [6.534, 3.022, 23.614], [1.284, 9.419, 23.189], [6.534, 1.586, 22.086], [3.036, 8.269, 23.62], [10.033, 10.713, 23.559], [8.285, 2.703, 21.798], [5.155, 9.95, 17.19], [6.906, 4.018, 19.046], [1.286, 4.168, 23.19], [1.284, 5.424, 21.609], [0.008, 9.963, 12.0], [6.267, 4.511, 11.941], [3.283, 5.532, 15.488], [3.397, 3.741, 16.91], [1.272, 3.098, 13.123], [6.884, 2.569, 12.277], [3.148, 8.548, 16.698], [4.625, 11.048, 14.313], [4.801, 8.046, 14.96], [9.428, 5.946, 16.094], [3.478, 1.465, 19.818], [5.154, 7.109, 17.428], [6.811, 8.16, 13.726], [0.418, 6.402, 17.683], [2.263, 2.487, 15.493], [1.631, 7.615, 15.358], [7.418, 1.846, 15.485], [8.386, 1.718, 18.03], [1.466, 10.606, 19.376]]}, "run_times": ["melt and quench of 2 cells with the learned potential PET-MAD, 64 runs (163 atoms): 2,073 to 5,103 s each on 4 vCPUs (AMD EPYC, Intel Xeon).", "r²SCAN relaxation in VASP, 128 runs (163 atoms): 1,079 to 4,768 s each on 16 vCPUs (AMD EPYC, Intel Xeon).", "HSE06 single point in VASP, 4 runs (163 atoms): 1,829 to 2,457 s each on 16 vCPUs (AMD EPYC, Intel Xeon)."]}